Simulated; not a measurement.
{"formula": "Cu6ZnGe", "space_group": "P-6m2", "property": "plasma frequency and Fermi velocity", "method": {"name": "r²SCAN", "program": "The DFT code and BoltzTraP2 26.3.1", "known_error": "In our tests on 28 metals, its plasma frequencies missed the measured ones by 13% in the median and were mostly too high, most of all in the magnets Fe and FeSn, at 1.7 and 2.6 times the measured."}, "notes": ["BoltzTraP2 interpolated the bands from 189 irreducible k-points. The sums over the Fermi surface are at 300 K, without spin–orbit coupling. The plasma frequency is Drude's, unscreened. All electrons are taken to have one mean free path λ, which isn't calculated. Correlations that make electrons heavier are left out."], "values": {"plasma_frequency_eV": 7.0, "rms_fermi_velocity_1e5_m_per_s": 8.84, "resistivity_times_mean_free_path_1e-16_ohm_m2": 9.42, "lowest_plasma_frequency_eV": 6.54, "highest_plasma_frequency_eV": 7.85, "resistivity_times_mean_free_path_along_best_axis_1e-16_ohm_m2": 7.47, "resistivity_times_mean_free_path_along_worst_axis_1e-16_ohm_m2": 10.8}, "structure": {"cell": {"a": 5.157, "c": 4.2}, "sites": [["Cu", "3j", 0.5018, 0.4982, 0], ["Cu", "3k", 0.8326, 0.1674, 0.5], ["Zn", "1a", 0, 0, 0], ["Ge", "1d", "1/3", "2/3", 0.5]], "relaxed_in": "r²SCAN", "starting_structure": "a calculated one from the Alexandria database"}, "ground_state": {"method": "r²SCAN", "program": "dft", "energy_above_hull_meV_per_atom": 10, "magnetic_order": "none"}, "notes_on_the_results": {"notes": ["The plasma frequency is 6.54 eV in the ab plane and 7.85 along c, with a root mean square of 7.00. On their own k-mesh, these sums have 0.29 states per eV and atom at the Fermi level.", "The resistivity times λ is 10.8 × 10⁻¹⁶ Ω m² in the ab plane and 7.47 along c, with a harmonic mean of 9.42."]}, "run_times": {"this_property": ["r²SCAN single point with band energies, 2 runs (8 atoms, 640 k-points): 18 s (bands at 72 k-points) and 26 s (bands at 189 k-points) on 4 vCPUs (AMD EPYC).", "r²SCAN single point with band energies (8 atoms, 640 k-points, bands at 320 k-points): 15 s on 16 vCPUs (AMD EPYC).", "BoltzTraP2, band interpolation and Boltzmann transport, 2 runs (8 atoms, 5 bands): 12 s (72 irreducible k-points) and 14 s (189 irreducible k-points) on 4 vCPUs (AMD EPYC).", "Together these used 8.7 vCPU-minutes."]}}